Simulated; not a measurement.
{"film": "amorphous In–Ga–Zn oxide (In:Ga:Zn = 2:3:1)", "defect": "one added H", "method": "Plane-wave PAW DFT in VASP 6.6.1, with the potentials In_d, Ga_d_GW, Zn, O and H, at 450 eV, in a periodic amorphous cell of about 72 metal atoms, made self-consistent at the one k-point (¼, ¼, ¼). Each run begins with a rough one in PBEsol, which in a charged cell gives a BRMIX warning, as it starts from neutral atoms. Every run is a single point at a structure that r²SCAN relaxed in our DFT code, in a cell that a learned potential had quenched. A defect's structure is a minimum from a search about one site. It needn't be the lowest there, nor its charge the stable one. The cell has one defect for about 100 O, and a uniform background cancels any charge. Its O are matched to the perfect film's by the least movement, which also names any vacant site, and a distance from the defect is from the nearest of that site and its H. r²SCAN and LAK are meta-GGAs, and HSE06 is a screened hybrid. A quadrupole coupling, as NMR sees it, is C_Q = eQV_zz/h, where V_zz is the largest principal value in size of the electric field gradient at the nucleus, with the atoms at rest and no spin. η is that tensor's asymmetry, from 0 to 1, and near 1 the sign of C_Q means little. Q is 2.85783 for ²H, −25.58 for ¹⁷O, 772 for ¹¹⁵In, 107 for ⁷¹Ga and 122 for ⁶⁷Zn, in mb (Pyykkö, Mol. Phys. 116, 1328, 2018), the last good to 8%. The cores are frozen, so their polarisation is left out. The atoms described are any H, any hydroxyl's O, the nearest metal to any H on metal and, where electrons are trapped, the nearby metal or pair of metals whose spheres gain most s electrons in r²SCAN. Beside an H, those must also match the metals that hold the electrons in our DFT code. If that leaves no O or no metal, the most changed one is added, which is that within 4 Å whose 1s level the defect moves most, up or down. In, Ga and Zn count as bonded to O within 2.65, 2.35 and 2.5 Å, and to H within 2.45, 2.2 and 2.25, and H to O within 1.3.", "film's_making": "The film is modelled by 8 cubic, periodic and stoichiometric cells of 174 atoms, with no surface and no hydrogen of their own. A learned potential cooled each from a melt, at 10 K/ps from 1,900 to 700 K, at no pressure. r²SCAN relaxed the cells to zero pressure, though a cube keeps a shear stress of about 1 GPa, and aged them: it put a vacancy (neutral, and +2) or a proton at each O, or a hydride beside each metal atom, relaxed, undid that and relaxed again, and kept any form that was over 0.04 eV lower with no O–O or metal–metal bond. A wider search can still find lower ones. A sputtered or ALD film isn't made so, and its structure may differ.", "known_errors": "Against PySCF's r²SCAN with all electrons in 11 small molecules, the gradients at In, Ga and Zn were on average 10 to 12% too small with the usual potentials, and 2 to 4% with semicore ones, which free the next s and p shells. With either they were about 4% too small at O, and 3% too large at H. In four cells of amorphous InGaZnO₄, semicore potentials raised In's by 10%, Ga's by 9% and Zn's by 4%. No value here is corrected for that. In five defects' cells with the usual potentials, a cutoff of 600 eV or four k-points moved an element's in r²SCAN by under 1% on average. No larger cell was tried, and no second code has repeated a film.", "lab_check": "Against seven measured couplings of Zn, Ga and O in crystalline oxides and hydroxides, r²SCAN's median miss was 20%, which misses our bar of 15%, LAK's 20% and HSE06's 18%. r²SCAN's were 20 to 26% too small at three Ga, 43% at the one Zn, and up to 17% too large at three O. With semicore potentials, which we tried afterwards, its median miss was 18%. We found none at In or H, or in a film.", "series": "Quadrupole couplings: added H atoms in amorphous In–Ga–Zn oxide (In:Ga:Zn = 2:3:1)", "cell": {"name": "cell 3, site 127", "atoms_with_no_defect": "In24 Ga36 Zn12 O102", "side_Å": 12.95, "film's_density_g/cm³": 5.81}, "charge": "+1", "hydrogen_is": "a hydroxyl", "atoms_within_4_Å_of_the_defect_or_described_below,_by_their_numbers_in_this_cell,_xyz_in_Å": "H 174: 0.00 0.00 0.00; O 79: 0.86 -0.05 0.45; O 162: -1.38 1.20 -1.19; Ga 26: 0.76 1.38 1.81; Ga 58: 1.19 -1.90 1.04; O 163: 0.68 -0.41 -2.59; O 85: -0.71 0.57 2.64; O 145: -0.63 -2.45 1.30; O 104: 0.69 2.76 0.52; Ga 33: 2.07 0.61 -1.94; Ga 48: -1.01 0.25 -2.71; O 133: 1.75 -2.46 -0.67; O 171: 1.48 2.38 -1.89; In 21: -0.58 3.17 -1.13; In 10: -1.64 -1.31 2.73; O 90: -3.24 -0.86 1.16; O 144: 2.23 -1.27 2.63; O 172: 2.80 1.48 1.88; O 114: 3.57 -0.03 -1.08; O 164: -1.56 -3.19 -1.27; In 13: -3.40 1.77 -0.72", "about_this_form": ["A wider search in r²SCAN has since found a lower form at this site and charge."], "nuclei": [{"nucleus": "²H of atom 174", "is": "a hydroxyl's H", "neighbours_(and_how_many_O_each_metal_has)": "nearest O at 0.974 and 2.18 Å; its O has Ga at 1.97 Å (5 O), Ga at 1.97 Å (5 O)", "C_Q_MHz": {"r²SCAN": 0.272, "LAK": 0.272, "HSE06": 0.274}, "η": {"r²SCAN": 0.04, "LAK": 0.04, "HSE06": 0.05}}, {"nucleus": "¹⁷O of atom 79", "is": "a hydroxyl's O", "neighbours_(and_how_many_O_each_metal_has)": "Ga at 1.97 Å (5 O), Ga at 1.97 Å (5 O); H at 0.974 Å", "from_the_defect_Å": 0.97, "in_the_perfect_film": "Ga at 1.85 Å (4 O), Ga at 1.95 Å (5 O), Ga at 1.96 Å (4 O)", "moved_from_there_Å": 0.26, "in_the_perfect_film_in_r²SCAN": {"C_Q_MHz": 6.5, "η": 0.42}, "C_Q_MHz": {"r²SCAN": -5.98, "LAK": -6.24, "HSE06": -6.0}, "η": {"r²SCAN": 0.77, "LAK": 0.69, "HSE06": 0.8}}, {"nucleus": "⁷¹Ga of atom 48", "is": "the most changed metal within 4 Å", "neighbours": "O at 1.82, 1.83, 1.85 and 1.93 Å; nearest metal In at 3.03 Å", "from_the_defect_Å": 2.91, "in_the_perfect_film": "O at 1.82, 1.82, 1.85 and 1.93 Å; nearest metal In at 3.03 Å", "moved_from_there_Å": 0.06, "in_the_perfect_film_in_r²SCAN": {"C_Q_MHz": 20.4, "η": 0.32}, "C_Q_MHz": {"r²SCAN": 19.2, "LAK": 19.2, "HSE06": 20.0}, "η": {"r²SCAN": 0.18, "LAK": 0.17, "HSE06": 0.19}}], "other_atoms_within_4_Å": {"columns": "the atom (and its neighbours), its distance from the defect in Å, C_Q in MHz in the perfect film in r²SCAN, the same here in r²SCAN, LAK and HSE06, and η here in r²SCAN", "rows": ["O 162 (In2Ga) 2.18 4.52 3.50 3.27 3.67 0.81", "Ga 26 (5 O) 2.39 19.7 24.9 25.0 25.5 0.21", "Ga 58 (5 O, was 4 O) 2.47 23.6 10.5 10.4 10.8 0.14", "O 163 (InGa2) 2.71 5.51 4.78 4.46 4.96 0.70", "O 85 (In2Ga) 2.79 4.72 4.60 4.19 4.88 0.74", "O 145 (InGa2) 2.85 5.93 6.10 5.71 6.32 0.69", "O 104 (In2Ga2) 2.89 3.01 3.11 3.05 3.12 0.91", "Ga 33 (4 O) 2.90 -23.9 25.1 25.4 26.1 0.86", "O 133 (In2Ga) 3.10 3.73 4.47 4.31 4.53 0.63", "O 171 (In2Ga2) 3.38 -3.80 -3.77 -3.63 -3.89 0.40", "In 21 (6 O) 3.41 197 152 149 158 0.16", "In 10 (6 O) 3.44 232 234 232 245 0.66", "O 90 (InGa2) 3.55 4.88 4.35 4.05 4.55 0.75", "O 144 (InGa2, was In2Ga) 3.68 -2.14 -4.47 -4.30 -4.56 0.60", "O 172 (InGa3) 3.68 3.25 2.95 2.81 3.04 0.49", "O 114 (InGa2) 3.73 5.76 5.71 5.35 5.92 0.45", "O 164 (InGa2) 3.77 5.97 5.75 5.29 6.02 0.60", "In 13 (4 O) 3.90 -355 -353 -348 -379 0.41"]}, "run_times": ["r²SCAN ground state, with core levels and field gradients, in VASP, 2 runs (174 to 175 atoms): 712 to 784 s each on 16 vCPUs (AMD EPYC, Intel Xeon).", "LAK ground state, with core levels and field gradients, in VASP (175 atoms): 765 s on 16 vCPUs (Intel Xeon).", "HSE06 ground state, with core levels and field gradients, in VASP (175 atoms): 2,745 s on 16 vCPUs (AMD EPYC)."]}